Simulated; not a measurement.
{"formula": "Li3LaAs2", "space_group": "P-3m1", "property": "lattice thermal conductivity", "of": {"temperature_K": 300}, "method": {"name": "the phonons' Boltzmann equation with three-phonon, four-phonon and isotope scattering, and wave-like tunnelling between branches, on forces from r²SCAN", "program": "The DFT code, phono3py 4.13 and FourPhonon 1.3, with our own scripts for the force constants", "known_error": "In our test of r²SCAN near 300 K on 44 crystals that are bonded in three dimensions, it lay typically 13% above single crystals' measured values and 50% above polycrystals', and one in ten was off by a factor of 2."}, "notes": ["The crystal is taken as perfectly ordered, and any mixing of its elements on one kind of site, as in a solid solution, would usually lower the conductivity, and greatly if their masses differ widely.", "The conductivity is a mean over directions, for the perfect lattice as it is at 0 K, whether or not that survives to this temperature.", "The force constants were fitted to the forces in 124 randomly displaced supercells, with Born charges found by perturbation theory with r²SCAN.", "The strongest bonds set the cubic forces' share, which says little of a loosely held atom.", "The carriers' medians are weighted by the heat that each mode carries, and that of the free path needn't be the product of the other two. These medians follow whichever modes still carry the heat, so more scattering can raise them.", "Branches are counted from the lowest at each wavevector.", "The phonons' mesh has 2,025 wavevectors, and a listed mode's share of the heat is that of all its equivalent wavevectors together. The modes nearest Γ also stand for the longer waves that the mesh misses, so their shares, and those of the lowest frequencies, depend on the mesh. The four-phonon rates are sampled at random, so the lifetime and share of a mode that is scattered mostly that way can be far off.", "Tunnelling between branches is in the conductivity, and is left out of the shares of the heat and of the medians.", "Wavevectors q are in the reciprocal axes of the conventional cell."], "structure": {"cell": {"a": 4.348, "c": 7.061}, "sites": [["Li", "1a", 0, 0, 0], ["Li", "2d", "1/3", "2/3", 0.1385], ["La", "1b", 0, 0, 0.5], ["As", "2d", "1/3", "2/3", 0.7608]], "relaxed_in": "r²SCAN", "starting_structure": "a calculated one from the Materials Project"}, "values": {"conductivity_W_per_m_K": 3.4, "conductivity_by_axis_W_per_m_K": {"a": 3.5, "b": 3.5, "c": 3.3}, "isotopically_pure_conductivity_W_per_m_K": 3.5, "conductivity_in_100_nm_grains_W_per_m_K": 2.6, "conductivity_by_axis_within_one_100_nm_grain_W_per_m_K": {"a": 2.8, "b": 2.8, "c": 2.1}, "frequency_below_which_heat_is_carried_in_100_nm_grains_cm-1": {"50%": 67, "90%": 141}, "percent_of_heat_by_the_lowest_three_branches_in_100_nm_grains": 78, "lattice_thermal_diffusivity_mm2_per_s": 1.8, "isochoric_heat_capacity_MJ_per_m3_K": 1.92, "heat_carriers": {"median_free_path_nm": 22, "median_speed_km_per_s": 2.6, "median_lifetime_ps": 8.4, "percent_of_heat_capacity_that_carries_half_the_heat": 1.4}, "frequency_below_which_heat_is_carried_cm-1": {"50%": 57, "90%": 128}, "percent_of_heat_by_frequency_cm-1": {"0 to 20": 6, "20 to 40": 24, "40 to 60": 24, "60 to 80": 17, "80 to 100": 12, "100 to 120": 5, "120 to 140": 4, "140 to 160": 4, "over 160": 4}, "percent_of_heat_by_branch": {"1": 28, "2": 29, "3": 27, "4": 3, "5": 2, "6": 2, "7 to 18": 10}, "modes_that_carry_the_most_heat": [{"branch": 3, "at": "q = (0, 0, 1/9)", "equivalent_wavevectors": 2, "frequency_cm-1": 27, "speed_km_per_s": 5.0, "lifetime_ps": 74, "percent_of_heat": 3.6}, {"branch": 3, "at": "q = (1/15, 0, 0)", "equivalent_wavevectors": 6, "frequency_cm-1": 30, "speed_km_per_s": 5.1, "lifetime_ps": 21, "percent_of_heat": 3.3}, {"branch": 2, "at": "q = (0, 1/15, 1/9)", "equivalent_wavevectors": 6, "frequency_cm-1": 24, "speed_km_per_s": 3.3, "lifetime_ps": 56, "percent_of_heat": 3.0}, {"branch": 1, "at": "q = (1/15, 0, 1/9)", "equivalent_wavevectors": 6, "frequency_cm-1": 26, "speed_km_per_s": 3.5, "lifetime_ps": 36, "percent_of_heat": 2.2}, {"branch": 3, "at": "q = (1/15, 0, 1/9)", "equivalent_wavevectors": 6, "frequency_cm-1": 35, "speed_km_per_s": 4.5, "lifetime_ps": 21, "percent_of_heat": 2.1}, {"branch": 1, "at": "q = (1/15, 0, 0)", "equivalent_wavevectors": 6, "frequency_cm-1": 17, "speed_km_per_s": 3.0, "lifetime_ps": 37, "percent_of_heat": 2.0}, {"branch": 2, "at": "q = (1/15, 0, 0)", "equivalent_wavevectors": 6, "frequency_cm-1": 19, "speed_km_per_s": 3.4, "lifetime_ps": 29, "percent_of_heat": 2.0}, {"branch": 3, "at": "q = (1/15, 1/15, 1/9)", "equivalent_wavevectors": 12, "frequency_cm-1": 55, "speed_km_per_s": 4.3, "lifetime_ps": 9.5, "percent_of_heat": 1.4}], "heat_capacity_weighted_anharmonic_linewidth_percent_of_frequency": 2.9, "cubic_forces_at_classical_thermal_displacements_percent_of_harmonic": 18, "four_phonon_percent_of_heat_carrying_phonons_scattering": 16, "tunnelling_percent_of_conductivity": 5}, "ground_state": {"method": "r²SCAN", "program": "dft", "energy_above_hull_meV_per_atom": 0, "magnetic_order": "none"}, "notes_on_the_results": {"notes": ["The conductivity would be 22% higher without four-phonon scattering, and 1% higher in the relaxation-time approximation.", "Our own correction for the longest sound waves, which phono3py's mesh samples poorly, gives 9% of the conductivity.", "The grains' walls are taken to scatter every phonon. The conductivity in grains includes 0.18 W/(m K) of tunnelling, which was calculated again with the walls' scattering added to the modes' widths. The values by axis within one grain include tunnelling.", "Tunnelling isn't calculated again for the mean values without four-phonon scattering and with one isotope of each element, but is held at 0.18 W/(m K).", "By the fitted force constants, the lowest optical mode at Γ is 104 cm⁻¹, moving the atoms mostly perpendicular to c, with 55% of its kinetic energy on La and 40% on As; and the lowest mode of the waves that double the cell, at A, is 52 cm⁻¹, moving the atoms mostly perpendicular to c, with 66% of its kinetic energy on La and 33% on As. A mode can be low because its atoms are heavy, so these shares needn't show which atom is held most loosely.", "A separate calculation of its harmonic spectrum, by frozen waves, found no imaginary mode at its own wavevectors.", "The remaining notes are on the crystal's structure and ground state.", "At its size, the gap in r²SCAN is typically 20 to 40% too narrow, by our tests, and can be under half the real one."]}, "run_times": {"this_property": ["Drawing of randomly displaced supercells: 1 s on 4 vCPUs (AMD EPYC).", "r²SCAN single point, 122 runs: from 10 s (18 atoms, 16 k-points) to 26 s (24 atoms, 24 k-points) on 4 vCPUs (AMD EPYC), summing to 32 min.", "r²SCAN single point, 6 runs: from 8 s (18 atoms, 54 k-points) to 17 s (30 atoms, 48 k-points) on 16 vCPUs (AMD EPYC), summing to 66 s.", "r²SCAN DFPT permittivity and Born charges with their ground state (6 atoms, 240 k-points, 756-point k-mesh for the density and further k-points of its own for the field's response): 28 s on 16 vCPUs (AMD EPYC).", "phono3py and FourPhonon, phonon Boltzmann transport with three-phonon scattering and randomly sampled four-phonon processes, after a fit of force constants to given forces (6 atoms, 2,025 three-phonon q-points): 3.4 min on 16 vCPUs (AMD EPYC).", "Together these used 3.5 vCPU-hours."]}}